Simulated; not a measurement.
{"fragment": "Ta(CH3)I4", "formula": "TaCH3I4", "face": "Al₃Ta(110)", "about": "Part of a network of reactions for the thermal atomic layer deposition of Al3Ta on itself. The slab was cut from the crystal at rev-vdW-DF2's lattice (a = 3.846, c = 8.550 Å), and is 8.1 Å thick, with its lowest 57% of atoms held and Al outermost. In rev-vdW-DF2 it had the lowest surface energy of 23 endings of 9 low-index faces that aren't polar, each in its smallest cell, at chemical potentials midway between those of the film's equilibria with its two neighbouring solids. In rev-vdW-DF2's tests of this slab with Cl, CO and an adatom, a finer k-mesh than the energies' moved an energy of adsorption by up to 0.01 eV (0.7%), a wider cell (where the site was the same) by 0.01 eV (0.6%), and more held layers by 0.04 eV (2.3%), where the percentages are of those energies' mean size.", "method": "Plane-wave PAW DFT. rev-vdW-DF2 made the structures and vibrations, from starts that learned potentials proposed, and r²SCAN+rVV10, optB88-vdW and RPBE are single points on those structures. optB88-vdW is close kin to rev-vdW-DF2, so their agreement shows little, and RPBE has no dispersion, so it binds large fragments too weakly. A star marks what is adsorbed. Each fragment is alone in its cell on a clean face, where a film that grows is crowded and rough. Energies are electronic, with no zero-point energy unless they say so. The slab is Al66Ta18, with its lowest 48 atoms held, in a cell of 1.40 nm² by 25 Å, with a dipole correction. Its k-mesh is 2×2 shifted for structures and 3×3 for energies, which are extrapolated from a Gaussian smearing of 0.2 eV. Each energy had a search for lower electronic states. rev-vdW-DF2's also tested for a magnet, and the other methods have spin only where it found one. Free molecules and solids were relaxed in rev-vdW-DF2 too, in cells and meshes of their own, and each method has one cutoff for them and the slab. Atoms count as bonded within 1.22 times the sum of their covalent radii plus 0.1 Å, and hollows of different stacking aren't told apart. Wavenumbers are with the slab held still, so by the reduced mass the stretch of a bond to one of its atoms is too low, by up to about half where that atom is much the lighter.", "search": "The learned potential PET-MAD relaxed 112 starts, which were made by docking it at random sites. It then tried 96 changes to the lowest. Another learned potential relaxed 144 more starts. DFT relaxed 5 of the proposed structures.", "known_errors": ["Against 9 binding energies of H, O and small molecules on Ru, Rh and Ir, derived from measurements, the mean absolute error was 0.33 eV (29% of the mean size) in rev-vdW-DF2, 0.49 (43%) in r²SCAN+rVV10, 0.33 (29%) in optB88-vdW and 0.29 (25%) in RPBE. In rev-vdW-DF2, all of them were too strong. RPBE's error is mostly that of NH₃ and two alkanes, which it binds too weakly or not at all. In rev-vdW-DF2, 7 differences between them of over 0.2 eV (0.61 on average) were 25% off, and 100% had the right sign. So rev-vdW-DF2 missed our pass mark (0.2 eV and 25%, with differences under 50% off and 85% right in sign). Trends between faces are barely tested. No measured case had a halogen, a precursor or a large ligand, or was on Mo or a compound.", "In all 26 whole reactions that were checked against tabulated enthalpies (of metal halides, carbonyls and RuO₄), all four methods put the way from the gaseous precursor to the film too far uphill, by a mean 1.6 to 1.9 eV a molecule (47% to 57% of the mean size). Their spread doesn't show this error, and how it's shared among the steps is unknown.", "A random 75 early fragments were searched again, about three times as hard and from another seed. In rev-vdW-DF2 that found a state over 0.1 eV lower (3% of a mean formation energy) in 6 of them, by at most 0.8 eV. The larger ones among them had had about 50 to 65 starts on PET-MAD, where later ones have 112."], "first_starts_that_became_something_else_on_PET-MAD": {"Ta(CH3)I3* + I*": 23, "Ta(CH3)I2* + 2 I*": 6, "Ta(CH3)I* + 3 I*": 1, "TaI4* + CH3*": 1}, "formation_energy_eV": {"reaction": "Ta(solid) + CH4(g) + 4 HI(g) → Ta(CH3)I4* + 2.5 H2(g)", "rev-vdW-DF2": -4.29, "r²SCAN+rVV10": -4.63, "optB88-vdW": -4.57, "RPBE": -2.51, "range": "2.12 eV, 53% of their mean size (0.34 eV without RPBE)", "signs": "agree"}, "in_rev-vdW-DF2": {"bonded": "Ta to 3 Al; I to 2 Al (×2); I to 1 Al (×2)", "bonds_to_the_slab_Å": {"Ta1–Al(s)": [2.89, 2.9, 3.1], "I6–Al(s)": [2.78, 2.94], "I7–Al(s)": [2.78, 2.94], "I8–Al(s)": [2.68], "I9–Al(s)": [2.68]}, "own_bonds_Å": {"Ta1–C2": 2.28, "C2–H3": 1.1, "C2–H4": 1.1, "C2–H5": 1.1, "Ta1–I6": 3.02, "Ta1–I7": 3.02, "Ta1–I8": 2.94, "Ta1–I9": 2.94}, "bader_charge_e": -1.75, "bader_charges_e": {"Ta1": 1.1, "C2": -0.4, "H3": -0.02, "H4": -0.02, "H5": -0.02, "I6": -0.59, "I7": -0.59, "I8": -0.6, "I9": -0.6}, "work_function_eV": {"clean": 4.01, "with_it": 4.54}, "moment_of_the_cell_μB": 0.99, "largest_move_of_a_slab_atom_Å": 0.14, "poses_and_their_eV_above_it_on_the_structures_mesh": [["Ta to 3 Al; I to 2 Al (×2); I to 1 Al (×2)", 0.0], ["Ta to 3 Al; I to 1 Al (×2); I to 2 Al (×2)", 0.0], ["Ta to 4 Al and 1 Ta; C to 1 Al; I to 2 Al (×2); I to 1 Al", 0.03], ["Ta to 4 Al and 1 Ta; I to 2 Al (×2); I to 1 Al (×2)", 0.18]], "structure_Å": "Ta1 0.00 0.00 1.90; C2 0.36 0.00 4.15; H3 -0.09 0.88 4.63; H4 -0.07 -0.89 4.62; H5 1.43 0.01 4.42; I6 2.05 2.12 2.53; I7 2.06 -2.11 2.53; I8 -2.01 1.94 2.80; I9 -2.01 -1.94 2.80; Al(s) -0.85 0.00 -1.08; Al(s) 0.52 2.13 0.01; Al(s) 0.53 -2.13 0.01; Al(s) 3.30 2.13 0.04; Al(s) 3.30 -2.14 0.04; Al(s) -2.18 2.16 0.14; Al(s) -2.18 -2.15 0.13"}, "run_times": ["a search for a fragment's poses with the learned potential PET-MAD (93 atoms): 515 s on 16 vCPUs (AMD EPYC).", "relaxations with a learned potential, and not DFT (93 atoms): 33 s on one shared H100.", "rev-vdW-DF2 relaxation of a slab, 6 runs (84 to 93 atoms): 35 to 1,156 s each on 16 vCPUs (AMD EPYC, Intel Xeon).", "rev-vdW-DF2 single point on a slab, with a search for lower electronic states, 4 runs (84 to 93 atoms): 18 to 500 s each on 16 vCPUs (AMD EPYC, Intel Xeon).", "r²SCAN+rVV10 single point on a slab, with a search for lower electronic states, 2 runs (84 to 93 atoms): 126 to 434 s each on 16 vCPUs (AMD EPYC, Intel Xeon).", "optB88-vdW single point on a slab, with a search for lower electronic states, 2 runs (84 to 93 atoms): 29 to 584 s each on 16 vCPUs (AMD EPYC, Intel Xeon).", "RPBE single point on a slab, with a search for lower electronic states, 2 runs (84 to 93 atoms): 28 to 503 s each on 16 vCPUs (AMD EPYC, Intel Xeon).", "rev-vdW-DF2 force constants of an adsorbate by finite differences in the DFT code, 2 runs (93 atoms): 608 to 2,321 s each on 16 vCPUs (AMD EPYC, Intel Xeon)."]}